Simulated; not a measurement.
{"formula": "Y2ZnS4", "space_group": "Pnma", "property": "point defect", "of": {"defect": "Mg on Y's site", "site": ["Y", "4a", 0, 0, 0]}, "method": {"name": "HSE06 supercell at one k-point, with the atoms held where r²SCAN left them after a search in PBEsol, and corrected for its size", "program": "VASP 6.6.1, with our DFT code for the band gap and the permittivities, and pydefect 0.10.1 for the correction", "known_error": "Only two deep acceptors' levels were checked, which were 0.06 and 0.13 eV deeper than measured; it binds localised holes less deeply than our study in r²SCAN, by up to 2 eV in the widest gaps."}, "notes": ["This Mg has no valence electron left to give once the defect's charge is −1, so at +3 the further holes are on the host's atoms. Only the nearest neighbours are listed, so longer bonds may be left out.", "The remaining notes are on the crystal's structure and ground state.", "The gap in r²SCAN is typically 20 to 30% too narrow, by our tests."], "caution": "Some of these results are doubtful; see the notes after them.", "structure": {"cell": {"a": 13.518, "b": 7.892, "c": 6.306}, "sites": [["Y", "4a", 0, 0, 0], ["Y", "4c", 0.2336, 0.25, 0.4947], ["Zn", "4c", 0.4081, 0.25, 0.912], ["S", "4c", 0.0687, 0.25, 0.7414], ["S", "4c", 0.4096, 0.25, 0.2738], ["S", "8d", 0.1679, 0.5158, 0.2463]], "relaxed_in": "r²SCAN", "starting_structure": "a calculated one from the Materials Project"}, "values": {"host_band_gap_eV": 3.38, "stable_charges": null, "transition_levels": [{"charges": "+3/-1", "above_valence_band_eV": null, "below_conduction_band_eV": null}]}, "ground_state": {"method": "r²SCAN", "program": "our DFT code", "energy_above_hull_meV_per_atom": 17, "magnetic_order": "none"}, "notes_on_the_results": {"notes": ["Charges from +3 to −1 were calculated, in a supercell of 56 atoms whose images lie 10.1 Å apart. There, at one mean-value k-point, away from Γ, VASP relaxed 24 defect structures with PBEsol, and then, with r²SCAN, the best at each charge that the defect held. A relaxation stops, often at its first step in the second functional, once it is predicted to gain under 4 meV more in the first or 8 meV in the second, and that gain is counted. One that runs out of steps may have up to 50 meV left. The size correction (after Kumagai and Oba) uses a static permittivity of 11.8 to 14.0 by axis. Of two sites it is on the one that is lowest at a charge of −1, by 0.12 eV in PBEsol. Its other charges were started only there, and on another site its levels may differ.", "VASP then ran HSE06 on five of the defect's structures and on the perfect cell, with the atoms held. Those are the states that were stable in r²SCAN or might become so, and the hybrid hasn't tested any other charge. The valence-band top is the perfect cell's highest level, moved by r²SCAN's step from its k-point to the true top, and the gap of 3.4 eV is HSE06's by our DFT code.", "As the Fermi level rises through the gap, the defect's charge seems to go from +3 to −1. (+3/−1) isn't settled: at a charge of 0, the study in r²SCAN, with self-interaction taken out, traps its hole, and the hybrid binds it less than that study does, and by under 0.6 eV if at all, on a structure from that study. Whatever that state's energy, the charges +1 and −1 cross 0.26 eV above the valence-band top and 3.13 eV below the conduction-band bottom, so the acceptor level is at least that deep. The charge of +3 may not be stable at all, since the state at a charge of 0 may lie lower.", "Counting from the valence-band top, the study from r²SCAN's energies, in the same gap, has (+3/0) at 0.33 eV; (0/−1) at 0.47 eV. That study's energy at a charge of 0 isn't plain r²SCAN's, whose self-interaction tends to spread a carrier. The trapped hole's energy is taken from its orbital, as calculated in the same structure without that carrier.", "At a charge of −1, it has 6 S at 2.62 to 2.68 Å, where Y had 6 S at 2.72 to 2.75 Å. At a charge of +3, it has 4 S at 2.35 to 2.49 Å, where Y had 6 S at 2.72 to 2.75 Å (of which 2 S are now 3.40 to 3.57 Å away), and lies 1.2 Å off the site, and one S atom has moved 2.4 Å towards the defect's site, and two S have formed a bond of 2.06 Å.", "With self-interaction taken out, the study in r²SCAN traps a hole 0.47 eV from the valence-band top, at a charge of 0. Methods can differ by half an eV or more on such a carrier, even on one structure.", "These further numbers aren't settled. A state at a charge of 0 isn't counted, since a carrier is bound less than in r²SCAN with its self-interaction taken out. If it is counted, then by HSE06's own states, at +3, +2, +1, 0 and −1, the metastable (0/−1) lies 0.23 eV above the valence-band top, and (+3/−1) lies 0.45 eV above the valence-band top.", "HSE06 often makes so wide a gap too narrow, by a few tenths of an eV or, in the widest, by over 2 eV, so levels may lie further from one edge or both than is given, and one just inside the true gap may be missed.", "The remaining notes are on the crystal's structure and ground state.", "Learned potentials relaxed some other structures of this formula and put them higher, and DFT didn't calculate them, so one may still be lower."]}, "run_times": {"this_property": ["Our DFT code, r²SCAN single point (28 atoms, 18 k-points): 12 s on 4 vCPUs (AMD EPYC 9R45).", "Our DFT code, HSE06 single point (28 atoms, 18 k-points): 1.9 min on 32 vCPUs (AMD EPYC).", "Our DFT code, r²SCAN single point with band energies (28 atoms, 32 k-points, bands at 4 k-points): 35 s on 4 vCPUs (Intel Xeon 6975P-C).", "Our DFT code, r²SCAN DFPT Γ-point phonons, permittivity and Born charges with their ground state (28 atoms, 24 k-points, further k-points of its own for the field's response): 6.5 min on 16 vCPUs (AMD EPYC).", "pydefect, finite-size charge corrections, 36 runs: 2 to 4 s each on 4 vCPUs, summing to 84 s.", "Its runs, timed or not, include those on the perfect crystal, and the semilocal search for the defect's structures."]}}